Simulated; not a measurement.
{"formula": "CaCuF4", "space_group": "Cmc2_1", "property": "magnetic ground state among collinear orders", "method": {"name": "r²SCAN", "program": "dft", "known_error": "On insulators without a U in our tests, it told rightly whether a magnet has a net moment or is an antiferromagnet in 124 of 135, missed measured ordered moments by 0.4 μB on average, and gave an order to 9 of 22 that really have none. Its competing phases and elements may have used any of our builds. Put on one zero, their energies agreed within 0.13 meV per atom in nine of ten, but about one magnetic run in fifty ended in another state."}, "notes": ["The moments are spins alone, and a site's is that within a sphere whose radius is about 0.4 of its atom's shortest bond.", "A label such as F3 counts that element's sites, in the structure's order."], "caution": "Some of these results are doubtful; see the notes after them.", "structure": {"cell": {"a": 3.777, "b": 15.138, "c": 5.396}, "sites": [["Ca", "4a", 0, 0.1691, 0], ["Cu", "4a", 0, 0.4143, 0.0553], ["F", "4a", 0, 0.1004, 0.5858], ["F", "4a", 0, 0.2811, 0.2862], ["F", "4a", 0, 0.3485, 0.7578], ["F", "4a", 0, 0.4566, 0.3843]], "relaxed_in": "r²SCAN", "starting_structure": "a calculated one from the Open Quantum Materials Database"}, "values": {"magnetic_order": "antiferromagnetic", "kind_of_order_is_decided_in_this_method": true, "net_moment_μB_per_formula_unit": 0.0, "site_moments_μB": {"Cu": [0.74, -0.74], "F3": [0.05, -0.05], "F4": [0.06, -0.06]}, "list_of_orders": [{"order": "the ground state's order (spins opposed in none of the Cu–Cu pairs at 3.73 Å, all at 3.79 Å and half at 5.99 Å)", "energy_meV_per_magnetic_atom": -25}, {"order": "spins opposed in half of the Cu–Cu pairs at 3.73 Å, all at 3.79 Å and half at 5.99 Å", "energy_meV_per_magnetic_atom": -22}, {"order": "spins opposed in all of the Cu–Cu pairs at 3.73 Å, all at 3.79 Å and half at 5.99 Å", "energy_meV_per_magnetic_atom": -18.8}, {"order": "parallel spins", "energy_meV_per_magnetic_atom": 0}]}, "ground_state": {"method": "r²SCAN", "program": "dft", "energy_above_hull_meV_per_atom": 92}, "notes_on_the_results": {"notes": ["By their coarse meshes of k-points, the list's energies can be several meV off.", "The crystal lies 92 meV per atom above another structure of this formula, a measured one (COD 1534090) in space group I4/mcm.", "Spins are parallel out to 3.74 Å, and opposed in all of the Cu–Cu pairs at 3.78 Å and in all at 5.32 Å. The pairs that F bridges at over 140° are Cu–F–Cu at 3.78 Å (163°), all opposed.", "This is the lowest state found from 14 collinear starts. The list's distances and energies, per Cu, are from rougher runs with fewer k-points, on the structure relaxed from parallel spins. With the two compared states relaxed and with the full k-points, this state lies 31 meV per Cu below parallel spins. The list leaves out further states, from 0.0 up.", "Without a U, the gap in r²SCAN of a compound with moments on an open d shell can be several times too narrow."]}}